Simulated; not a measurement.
{"formula": "MnPt5Si", "space_group": "P4/mmm", "property": "plasma frequency and Fermi velocity", "method": {"name": "r²SCAN", "program": "The DFT code and BoltzTraP2 26.3.1", "known_error": "In our tests on 28 metals, its plasma frequencies missed the measured ones by 13% in the median and were mostly too high, most of all in the magnets Fe and FeSn, at 1.7 and 2.6 times the measured."}, "notes": ["BoltzTraP2 interpolated the bands from 450 irreducible k-points. The sums over the Fermi surface are at 300 K, without spin–orbit coupling. The plasma frequency is Drude's, unscreened. All electrons are taken to have one mean free path λ, which isn't calculated. Correlations that make electrons heavier are left out.", "These are the figures of the magnetic order that is given, and can change much with that order.", "The remaining notes are on the crystal's structure and ground state.", "r²SCAN can give a metal moments that are too large, or that the real one lacks, and can choose the wrong order."], "values": {"plasma_frequency_eV": 5.22, "rms_fermi_velocity_1e5_m_per_s": 5.33, "resistivity_times_mean_free_path_1e-16_ohm_m2": 11.0, "lowest_plasma_frequency_eV": 4.75, "highest_plasma_frequency_eV": 5.44, "resistivity_times_mean_free_path_along_best_axis_1e-16_ohm_m2": 10.6, "resistivity_times_mean_free_path_along_worst_axis_1e-16_ohm_m2": 12.0, "spin_polarisation_of_current_percent": 25}, "structure": {"cell": {"a": 3.907, "c": 6.986}, "sites": [["Mn", "1a", 0, 0, 0], ["Pt", "1c", 0.5, 0.5, 0], ["Pt", "4i", 0, 0.5, 0.2891], ["Si", "1d", 0.5, 0.5, 0.5]], "relaxed_in": "r²SCAN", "starting_structure": "a calculated one from the Alexandria database"}, "ground_state": {"method": "r²SCAN", "program": "dft", "energy_above_hull_meV_per_atom": 6, "magnetic_order": "ferromagnetic"}, "notes_on_the_results": {"notes": ["The plasma frequency is 5.44 eV in the ab plane and 4.75 along c, with a root mean square of 5.22.", "The resistivity times λ is 10.6 × 10⁻¹⁶ Ω m² in the ab plane and 12.0 along c, with a harmonic mean of 11.0.", "The mean plasma frequency is 4.12 eV for the majority spin and 3.21 eV for the minority spin, which add in squares. In these sums the two spins have 0.34 and 0.22 states per eV and atom, with root-mean-square velocities of 5.42 and 5.17 × 10⁵ m/s. With one relaxation time, the current's spin polarisation is 25%, in favour of the majority spin."]}, "run_times": {"this_property": ["r²SCAN single point with band energies, 5 runs (7 atoms, 800 k-points, spin-polarised): from 11 s (bands at 84 k-points) to 22 s (bands at 320 k-points) on 16 vCPUs (AMD EPYC), summing to 82 s.", "BoltzTraP2, band interpolation and Boltzmann transport, 3 runs (7 atoms, 11 bands): from 23 s (84 irreducible k-points) to 26 s (450 irreducible k-points) on 4 vCPUs (AMD EPYC), summing to 73 s.", "Together these used 27 vCPU-minutes."]}}